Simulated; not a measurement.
{"formula": "Ag7Nb(SO4)6", "space_group": "R-3", "property": "spin–orbit splittings at the band edges", "method": {"name": "r²SCAN with spin–orbit coupling", "program": "dft", "known_error": "In our tests on 11 semiconductors with no atom heavier than tellurium, r²SCAN's split-off energies were typically 5% under the measured ones (in Carrier and Wei, arXiv:cond-mat/0403409), while its gaps are usually too narrow, and its spin splittings have had only one test against measurement (Sakano et al., arXiv:1205.3005)."}, "notes": ["The bands, and so the gap, were made self-consistent with spin–orbit coupling, with no atom moved.", "The crystal has an inversion, which with time reversal keeps every level twofold, so no band's spins are split.", "Coordinates of k are in the reciprocal axes of the conventional cell.", "The remaining notes are on the crystal's structure and ground state.", "r²SCAN puts Cu's and Ag's filled d levels too high, so such a compound's gap is typically 0.8 to 1.5 eV too narrow, and can close."], "structure": {"cell": {"a": 14.078, "c": 9.073}, "sites": [["Ag", "3a", 0, 0, 0], ["Ag", "18f", 0.0558, 0.4509, 0.7882], ["Nb", "3b", 0, 0, 0.5], ["S", "18f", 0.0259, 0.1976, 0.7304], ["O", "18f", 0.014, 0.7296, 0.318], ["O", "18f", 0.0165, 0.8496, 0.1226], ["O", "18f", 0.0274, 0.9013, 0.377], ["O", "18f", 0.0878, 0.5655, 0.3866]], "relaxed_in": "r²SCAN", "starting_structure": "a guess, made by putting other elements into another crystal's structure, and relaxing or resizing it with learned potentials"}, "values": {"r²SCAN_gap_without_the_coupling_eV": 1.88, "r²SCAN_gap_with_the_coupling_eV": 1.8, "valence_top_at": "near k = (0, 0.17, 0.71)", "conduction_bottom_at": "zone-boundary point k = (0, 1, 0.5)", "valence_spin_splitting_meV": 0, "valence_spin_splitting_coefficient_α_eV_Å": 0, "conduction_spin_splitting_meV": 0, "conduction_spin_splitting_coefficient_α_eV_Å": 0}, "ground_state": {"method": "r²SCAN", "program": "dft", "energy_above_hull_meV_per_atom": 0, "magnetic_order": "none"}, "notes_on_the_results": {"notes": ["Without the coupling, neither edge is a threefold level that lies clear of the other bands, so no split-off energy is given."]}, "run_times": {"this_property": ["r²SCAN+SOC single point with band energies (38 atoms, 3×3×3 k-mesh, with a search for the band edges over many further k-points): 25 s on 16 vCPUs (AMD EPYC)."]}}